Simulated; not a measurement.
{"formula": "Ba2PtAg3In4", "space_group": "P-4m2", "property": "relaxed structure and formation energy", "method": {"name": "r²SCAN", "program": "dft", "known_error": "On alloys and other crystals with few anions or none in our tests, it missed measured formation enthalpies by 0.05 eV per atom and volumes by 1.5% on average. Its competing phases and elements may have used any of our builds. Put on one zero, their energies agreed within 0.13 meV per atom in nine of ten, but about one magnetic run in fifty ended in another state."}, "notes": ["A learned potential took the relaxation's first steps, and DFT finished it. No distortion of lower symmetry was looked for, except any that an order of spins or orbitals brings, so the crystal may be unstable against one.", "The values with spin–orbit coupling rest on a further run, with no atom moved. All the others leave it out.", "The hull is built from a list of measured and predicted phases of these elements, in the same method. Most of those were relaxed by a learned potential and then loosely by DFT, which in a few left the potential's cell as it was.", "In our tests the cohesive energies of 22 transition metals missed by 0.4 eV per atom on average, and a compound carries its elements' errors in proportion.", "The states at the Fermi level are averaged over about 0.1 eV.", "A label such as Ag1 counts that element's sites, in the structure's order.", "The formation energy is relative to bcc Ba, fcc Pt, fcc Ag and tetragonal In.", "Our list of phases has no other structure of this formula, so none was compared."], "values": {"formation_energy_eV_per_atom": -0.452, "energy_above_hull_meV_per_atom": 56, "cohesive_energy_eV_per_atom": 3.25, "band_gap_eV": 0.0, "states_at_fermi_level_per_eV_per_atom": 0.55, "unenhanced_sommerfeld_coefficient_mJ_per_K2_per_mol_of_atoms": 1.3, "density_g_per_cm3": 7.86, "volume_Å3_per_atom": 26.47, "magnetic_order": "none", "formation_energy_with_spin_orbit_eV_per_atom": -0.445, "band_gap_with_spin_orbit_eV": 0.0, "states_at_fermi_level_with_spin_orbit_per_eV_per_atom": 0.55, "dimensions_of_bonding": 3, "is_polar": false, "nearest_neighbours_Å": {"Ag–In": 2.73, "Pt–In": 2.73, "Ba–Pt": 3.62}, "neighbours": {"Ba": "2 Pt at 3.62 Å, 6 Ag (2 at 3.62 and 4 at 3.70 Å) and 8 In (4 at 3.71 and 4 at 3.82 Å)", "Pt": "4 In at 2.73 Å, 4 Ag at 3.42 Å and 4 Ba at 3.62 Å", "Ag1": "4 In at 2.73 Å, 4 Pt at 3.42 Å and 4 Ba at 3.62 Å", "Ag2": "5 In (1 at 2.83 and 4 at 2.88 Å) and 4 Ba at 3.70 Å", "In1 and In2": "4 Ag at 2.88 Å, 4 In at 3.42 Å and 4 Ba at 3.82 Å [distorted cuboctahedron]", "In3": "2 Pt at 2.73 Å, 3 Ag (2 at 2.73 and 1 at 2.83 Å) and 4 Ba at 3.71 Å"}, "lowest_mixture_of_other_formulas": [{"formula": "BaPtIn2", "space_group": "Cmcm", "share_of_atoms": 0.4, "formation_energy_eV_per_atom": -0.779, "structure_is_from": "the Materials Project"}, {"formula": "BaIn2", "space_group": "Imma", "share_of_atoms": 0.3, "formation_energy_eV_per_atom": -0.655, "structure_is_from": "the Materials Project"}, {"formula": "Ag", "share_of_atoms": 0.3}], "energy_above_that_mixture_meV_per_atom": 56}, "structure": {"cell": {"a": 4.84, "c": 11.299}, "sites": [["Ba", "2g", 0, 0.5, 0.2385], ["Pt", "1a", 0, 0, 0], ["Ag", "1b", 0.5, 0.5, 0], ["Ag", "2g", 0, 0.5, 0.6375], ["In", "1c", 0.5, 0.5, 0.5], ["In", "1d", 0, 0, 0.5], ["In", "2g", 0, 0.5, 0.8881]], "relaxed_in": "r²SCAN", "before_relaxation": {"source": "a calculated one from the Alexandria database", "space_group": "P-4m2", "cell": {"a": 4.849, "c": 11.539}, "sites": [["Ba", "2g", 0, 0.5, 0.2398], ["Pt", "1a", 0, 0, 0], ["Ag", "1b", 0.5, 0.5, 0], ["Ag", "2g", 0, 0.5, 0.6392], ["In", "1c", 0.5, 0.5, 0.5], ["In", "1d", 0, 0, 0.5], ["In", "2g", 0, 0.5, 0.8855]]}}, "notes_on_the_results": {"notes": ["No lower state came from starting with parallel spins. The first, coarse run had moments, which died in the relaxation."]}, "run_times": {"relaxation_and_ground_state": ["The learned potential PET-MAD, first guess at the structure, which DFT may not use (10 atoms): 21 s on 4 vCPUs (AMD EPYC).", "r²SCAN single point, 5 runs (10 atoms): from 16 s (128 k-points, light settings) to 30 s (300 k-points) on 4 vCPUs (AMD EPYC), summing to 1.9 min.", "r²SCAN relaxation (10 atoms, 144 k-points, spin-polarised, 5 steps): 29 s on 16 vCPUs (AMD EPYC).", "r²SCAN single point with band energies (10 atoms, 192 k-points, bands at 104 k-points): 21 s on 16 vCPUs (AMD EPYC).", "r²SCAN single point with density of states (10 atoms, 72 k-points, 576-point k-mesh for the density of states): 27 s on 4 vCPUs (AMD EPYC).", "r²SCAN+SOC single point with density of states (10 atoms, 72 k-points, 576-point k-mesh for the density of states): 38 s on 16 vCPUs (AMD EPYC).", "Together these used 34 vCPU-minutes."]}}